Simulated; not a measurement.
{"formula": "Pb2ZrTiO6", "space_group": "R3m", "property": "a dopant's or impurity's charge states, levels and formation energy", "of": {"defect": "Ta on Pb's site", "site": ["Pb", "3a", 0, 0, 0]}, "series": ["Guests on Pb's site in Pb2ZrTiO6 (R3m)", "Ta on Pb's site in different crystals"], "results": {"r²SCAN": {"method": {"name": "r²SCAN supercell at one k-point, searched from several starting structures in PBEsol, corrected for its size, and set against HSE06's band edges", "program": "VASP 6.6.1 for the supercells and the alignment of the band edges, and our DFT code for the host's permittivities, gap in HSE06 and competing phases, with our own scripts for the search, the relaxations and the size correction", "known_error": "As it's run here, against 33 measured levels of 4d and 5d metals on a site (21 in Si or Ge), this method was 0.18 eV off on average, or 14% of the gap (35% at worst), and mostly too high, where guessing mid-gap is 26% off. Any that it didn't find in the gap (5) count as at its edge. That passed our mark. The tests of the method as it's run here weren't blind: the calculation, and our rules for which values count, were refined after results on those cases had been seen, though nothing was fitted to them. Formation energies were checked only for 8 interstitial 3d metals in Si, and were 0.43 eV (16%) from measured ones on average, and mostly too low.", "formation_energies": "They are VASP's, and aren't shifted to our DFT code's, since no repeat in that code gave one. Only one of the host's elements is set by our DFT code's formation energy of the host. VASP's PAW files here are lighter, and on 247 binary compounds such files' formation energies differed from our DFT code's by 2% on average, but by up to 0.6 eV an ion in oxides."}, "values": {"stable_charges": null, "transition_levels": null, "formation_energy_with_fermi_level_at_valence_band_top_eV": null, "formation_energy_with_fermi_level_in_mid_gap_eV": null}}, "HSE06": {"method": {"name": "HSE06 supercell at one k-point, with the atoms relaxed from where r²SCAN left them after a search in PBEsol, and corrected for its size", "program": "Our DFT code, after the semilocal runs in VASP 6.6.1, with our own scripts for the search, the relaxations and the size correction", "known_error": "As it's run here, against 33 measured levels of 4d and 5d metals on a site (21 in Si or Ge), this method was 0.12 eV off on average, or 10% of the gap (32% at worst), and mostly too high, where guessing mid-gap is 26% off. Any that it didn't find in the gap (6) count as at its edge. That passed our mark. The tests of the method as it's run here weren't blind: the calculation, and our rules for which values count, were refined after results on those cases had been seen, though nothing was fitted to them."}, "values": {"stable_charges": null, "transition_levels": null}}, "DD-RSH-CAM": {"method": {"name": "DD-RSH-CAM supercell at one k-point, with the atoms relaxed from where r²SCAN left them after a search in PBEsol, and corrected for its size", "program": "Our DFT code, after the semilocal runs in VASP 6.6.1, with our own scripts for the search, the relaxations and the size correction", "known_error": "As it's run here, against 31 measured levels of 4d and 5d metals on a site (21 in Si or Ge), this method was 0.17 eV off on average, or 13% of the gap (32% at worst), and mostly too high, where guessing mid-gap is 25% off. Any that it didn't find in the gap (6) count as at its edge. That passed our mark. It gave no value for 2 more. The tests of the method as it's run here weren't blind: the calculation, and our rules for which values count, were refined after results on those cases had been seen, though nothing was fitted to them."}, "values": {"stable_charges": null, "transition_levels": null}}}, "explaining_quantities": {"about": "These are for the first supercell, and the charges that came out stable, except those whose energy is only an estimate. Each functional relaxes from the last one's structure, and stops once it's predicted to gain under 8 meV more (16 in r²SCAN, after its first step), so distances may be a few hundredths of an Å off its own minimum, or still the last one's. One k-point can split bonds that should be equal, by as much as 6% for a soft centre in a narrow gap, and so a splitting of that size doesn't show a real distortion. A guest's move off its site may be false too. Orbitals are Kohn–Sham ones at the supercell's one k-point, which misses the band edges, and count from that functional's own valence-band top with no correction for the cell's charge, so they aren't transition levels. The nearest atoms needn't all be bonded.", "host_band_edges_on_r²SCAN's_structure_with_the_mean_potentials_aligned": {"r²SCAN": {"valence_band_top_eV": 0.0, "conduction_band_bottom_eV": 2.99}, "HSE06": {"valence_band_top_eV": -0.43, "conduction_band_bottom_eV": 3.45}}, "r²SCAN": {"moments_and_shares": "within VASP's atomic spheres", "nearest_atoms_of_the_replaced_atom_Å": {"O": [2.47, 2.47, 2.47, 2.91, 2.91, 2.91, 2.92, 2.92, 2.93]}, "by_charge": {"+3": {"is_settled": false, "nearest_atoms_Å": {"O": [1.89, 1.98, 2.03, 2.08, 2.12, 2.15], "Zr": [3.06, 3.36], "Ti": [3.06]}, "guest_off_its_site_Å": 0.77, "largest_move_of_a_host_atom_Å": 0.84, "the_cell's_moment_μB": 0, "highest_filled_orbital": {"eV": -0.23, "percent_on_the_guest": 0}, "lowest_empty_orbital": {"eV": 2.88, "percent_on_the_guest": 9}}, "+1": {"is_settled": false, "nearest_atoms_Å": {"O": [1.94, 1.96, 1.97, 1.97], "Pb": [2.9], "Zr": [3.13, 3.13], "Ti": [3.13, 3.13]}, "guest_off_its_site_Å": 1.58, "largest_move_of_a_host_atom_Å": 0.5, "the_cell's_moment_μB": 0, "highest_filled_orbital": {"eV": 1.86, "percent_on_the_guest": 54}, "lowest_empty_orbital": {"eV": 2.99, "percent_on_the_guest": 0}}}}, "HSE06": {"moments_and_shares": "Hirshfeld's and Voronoi's, in our DFT code", "nearest_atoms_of_the_replaced_atom_Å": {"O": [2.42, 2.43, 2.43, 2.92, 2.92, 2.92, 2.93, 2.93, 2.93]}, "by_charge": {"+3": {"is_settled": false, "nearest_atoms_Å": {"O": [1.88, 1.96, 2.04, 2.09, 2.1, 2.14], "Zr": [3.06, 3.36], "Ti": [3.08]}, "guest_off_its_site_Å": 0.76, "largest_move_of_a_host_atom_Å": 0.82, "the_cell's_moment_μB": 0, "highest_filled_orbital": {"eV": -0.25, "percent_on_the_guest": 0}, "lowest_empty_orbital": {"eV": 3.86, "percent_on_the_guest": 10}}, "+2": {"is_settled": false, "nearest_atoms_Å": {"O": [1.88, 1.99, 1.99, 2.02, 2.12, 2.17], "Zr": [3.04, 3.34], "Ti": [3.06]}, "guest_off_its_site_Å": 0.79, "largest_move_of_a_host_atom_Å": 0.86, "the_cell's_moment_μB": 1, "moment_on_the_guest_μB": 0.02, "highest_filled_orbital": {"eV": 2.08, "percent_on_the_guest": 1}, "lowest_empty_orbital": {"eV": 3.99, "percent_on_the_guest": 5}}, "+1": {"is_settled": false, "nearest_atoms_Å": {"O": [1.93, 1.94, 1.96, 1.96], "Pb": [2.89], "Zr": [3.12, 3.13], "Ti": [3.14, 3.15]}, "guest_off_its_site_Å": 1.66, "largest_move_of_a_host_atom_Å": 0.53, "the_cell's_moment_μB": 0, "highest_filled_orbital": {"eV": 2.09, "percent_on_the_guest": 47}, "lowest_empty_orbital": {"eV": 3.96, "percent_on_the_guest": 0}}}}, "DD-RSH-CAM": {"moments_and_shares": "Hirshfeld's and Voronoi's, in our DFT code", "nearest_atoms_of_the_replaced_atom_Å": {"O": [2.4, 2.41, 2.41, 2.93, 2.93, 2.93, 2.94, 2.94, 2.94]}, "by_charge": {"+3": {"is_settled": false, "nearest_atoms_Å": {"O": [1.87, 1.95, 2.05, 2.08, 2.1, 2.13], "Zr": [3.08, 3.36], "Ti": [3.09]}, "guest_off_its_site_Å": 0.74, "largest_move_of_a_host_atom_Å": 0.85, "the_cell's_moment_μB": 0, "highest_filled_orbital": {"eV": -0.25, "percent_on_the_guest": 0}, "lowest_empty_orbital": {"eV": 4.47, "percent_on_the_guest": 22}}, "+2": {"is_settled": false, "nearest_atoms_Å": {"O": [1.87, 1.98, 1.98, 2.03, 2.11, 2.16], "Zr": [3.33], "Ti": [3.07]}, "guest_off_its_site_Å": 0.79, "largest_move_of_a_host_atom_Å": 0.88, "the_cell's_moment_μB": 1, "moment_on_the_guest_μB": 0.01, "highest_filled_orbital": {"eV": 1.32, "percent_on_the_guest": 1}, "lowest_empty_orbital": {"eV": 4.6, "percent_on_the_guest": 20}}, "+1": {"is_settled": false, "nearest_atoms_Å": {"O": [1.93, 1.94, 1.95, 1.96], "Pb": [2.89], "Zr": [3.12, 3.14], "Ti": [3.13, 3.15]}, "guest_off_its_site_Å": 1.69, "largest_move_of_a_host_atom_Å": 0.57, "the_cell's_moment_μB": 0, "highest_filled_orbital": {"eV": 2.2, "percent_on_the_guest": 47}, "lowest_empty_orbital": {"eV": 4.61, "percent_on_the_guest": 0}}}}}, "structure": {"host": {"relaxed_in": "r²SCAN", "relaxed_by": "our DFT code", "cell": {"a": 5.734, "c": 14.243}, "sites": [["Pb", "3a", 0, 0, 0], ["Pb", "3a", 0, 0, 0.4975], ["Zr", "3a", 0, 0, 0.7297], ["Ti", "3a", 0, 0, 0.2297], ["O", "9b", 0.1667, 0.8333, 0.2936], ["O", "9b", 0.1768, 0.8232, 0.7988]], "starting_structure": "a calculated one from the Materials Project"}, "defect_in_r²SCAN": {"supercell_vectors_Å": [[5.734, -6.621, -4.748], [-2.867, 8.276, -4.748], [5.734, 6.621, 4.748]], "the_16_nearest_atoms_from_the_guest_by_charge_Å": {"+3, not settled": [["O", 0.93, 0.58, 1.54], ["O", -1.64, 0.77, 0.79], ["O", 0.31, -1.8, -0.88], ["O", 0.3, 1.89, -0.8], ["O", -0.6, -1.41, 1.46], ["O", 2.0, 0.04, -0.78], ["Zr", 2.49, 1.71, 0.51], ["Ti", -0.63, -0.08, 3.0], ["Zr", -0.69, -3.26, 0.47], ["Ti", 2.28, -1.63, -1.95], ["O", 0.92, -0.78, -3.32], ["Pb", 2.44, -1.89, 1.84], ["O", -2.34, -2.65, -0.83], ["O", -2.36, 2.75, -1.05], ["Pb", 1.95, 1.65, -2.84], ["O", -0.72, 1.8, -3.3]], "+1, not settled": [["O", -0.24, 1.7, 0.91], ["O", 1.02, 0.95, -1.38], ["O", -1.61, -0.69, 0.9], ["O", -0.34, -1.39, -1.36], ["Pb", -2.03, 1.26, -1.64], ["Zr", 1.0, -0.6, -2.9], ["Zr", -2.07, 1.15, 2.05], ["Ti", 1.0, 2.93, -0.44], ["Ti", -2.03, -2.34, -0.43], ["O", -0.56, -3.2, 0.67], ["O", 2.53, 2.17, 0.57], ["O", 2.5, -1.5, -1.71], ["O", -0.59, 0.23, 3.37], ["O", -0.61, 3.34, -1.52], ["O", -3.22, -1.32, -1.53], ["O", -3.33, 1.86, 0.56]]}}}, "notes": {"on all the methods": ["Charges from +3 to +1 were calculated, in a supercell of 60 atoms whose images lie 10.0 Å apart. There, at one mean-value k-point, away from Γ, VASP relaxed 24 defect structures with PBEsol, and then, with r²SCAN, the best at each charge that the defect held. A relaxation stops, often at its first step in the second functional, once it is predicted to gain under 4 meV more in the first or 8 meV in the second (16 after its first step), and that gain is counted. One that runs out of steps may have up to 50 meV left. The size correction (after Kumagai and Oba) uses a static permittivity of 30 to 177 by axis. Each of two sites of Pb had its own search through the charges. The numbers here are for the site Pb1, on which the defect costs least in PBEsol at a charge of +3.", "The levels on the other site are only for information, and are from r²SCAN's energies, counted from HSE06's valence-band top. On Pb2 it costs 0.12 eV more in mid-gap, and has (+3/+1) at 3.06 eV; (+1/0) not settled. So a lower state on another site may have been missed.", "Only the nearest neighbours are listed, so longer bonds may be left out.", "An element's sites are numbered in the order in which the structure lists them.", "Every value leaves out spin–orbit coupling, which in r²SCAN narrows the host's gap by 0.03 eV (1%). It is strong in the 5d shell of Ta, so any level or spin that involves that shell is less sure.", "The host was relaxed with its symmetry kept. On a coarser k-mesh that both codes took, VASP's gap with the supercell's PAW files differs from our DFT code's in HSE06 by −0.056 eV (−1.4%), and in DD-RSH-CAM by +0.013 eV (+0.3%). The conduction-band bottom is set by our DFT code's gap, so depths below it from VASP's cells would change by as much against VASP's own.", "DD-RSH-CAM's share of exact exchange comes from the electronic permittivity in r²SCAN, and wasn't made self-consistent. Fitted to the screening in the random-phase approximation on r²SCAN's bands, its inverse range is 1.40 Å⁻¹.", "The search can miss a lower structure. In the quickest 59 settled defects of a random sample, twelve further random starting structures at each charge that they held lowered the least energy at some Fermi level by over 0.1 eV in 8, in r²SCAN's first supercell, and by up to 1.3 eV (26% of that gap). This record's search had no such random structures.", "To scale any error here, 0.1 eV is 2.6% of this crystal's gap in HSE06. The tests and other runs of ours that the methods' notes cite mostly used earlier builds of the programs."], "on r²SCAN": ["The band edges are HSE06's, by our DFT code, 3.9 eV apart, with the top placed by VASP. Aligned by the mean electrostatic potential, HSE06's valence-band top lies 0.43 eV below r²SCAN's, and its conduction-band bottom 0.46 eV above r²SCAN's, whose gap is 2.99 eV with the supercell's settings. Unless it is said below, a deep level stays put while those edges move, so its depth changes by that edge's shift.", "The defect's levels aren't settled, since at a charge of +2 a rearrangement reached the far half of the cell. Started from the same rearrangement, the perfect supercell gains nothing that matters in PBEsol, so the rearrangement is the defect's own, and reaches too far for this cell.", "The study goes on without counting those runs of the defect, so none of the numbers below is settled. As the Fermi level rises through the gap, the defect's charge goes from +3 to +1, then 0. (+3/+1) lies 3.08 eV above the valence-band top and 0.80 eV below the conduction-band bottom. It takes more than one electron at once, but there the charge +2 lies 0.03 eV higher with its electron self-trapped (and its self-interaction taken out), so near that a negative U isn't shown. (+1/0) isn't settled: at a charge of 0, its electron might trap itself in so polar a crystal, and no distortion that would trap it was calculated. It isn't known whether the defect can turn negative.", "At a charge of +3, it has 6 O at 1.89 to 2.15 Å, where Pb had 9 O at 2.44 to 2.92 Å (of which 3 O are now 3.63 to 3.84 Å away), and lies 0.8 Å off the site, and 3 O atoms have moved 0.8 Å towards the defect's site. At a charge of +1, it has 4 O at 1.94 to 1.97 Å, where Pb had 9 O at 2.44 to 2.92 Å (of which 7 O are now 3.32 to 4.05 Å away), and lies 1.6 Å off the site.", "Formation energy, not settled: 2.62 eV with the Fermi level in mid-gap (−3.20 eV at the valence-band top and 6.85 eV or less at the conduction-band bottom), under the conditions of growth that favour the defect most, with chemical potentials, counted from the elements at 0 K, of −5.25 eV for Ta and 0.00 eV for Pb, in equilibrium with elemental Pb, solid PbO from the Materials Project, solid Pb₄Zr₂Ta₂O₁₃ (structure by analogy) and solid ZrO₂ from the Materials Project. Where the energy is below zero, the defect would form until it had moved the Fermi level. These energies put the crystal 31 meV per atom above its competing phases of other formulas, so it is taken as level with them, which narrows the chemical potentials' range or fixes them.", "At a charge of +2 the defect can capture a hole from the valence-band top, which frees 3.12 eV. Its luminescence isn't settled, since its levels aren't, so these numbers are only for information. The atoms then move, by 2.4 amu^½ Å in mass-weighted distance, and give 0.71 eV to phonons, so the emission peaks at 2.41 eV. Of that relaxation, 0.26 eV is the correction for the cell's size, mostly for the ions' polarisation beyond it. The motion and its forces are only those within the cell. By the forces that set off that motion, the phonons' mean energy is 74 meV, and so the Huang–Rhys factor is 9.5. That makes the band 0.54 eV wide at half its height in the cold, and 0.57 eV at 300 K. The two states' parabolas cross 2.0 eV up, which is the classical barrier to capture without light. Any error in HSE06's gap passes into these energies. This capture is at the level (+3/+2), 3.12 eV above the valence-band top and 0.76 eV below the conduction-band bottom. That isn't among the levels above, since the state at a charge of +2 misses being stable by 0.03 eV where it comes nearest. In that state the electron traps itself. 83% of its orbital is on one Ti. The Ti's 6 bonds to O, of 1.84 to 2.14 Å, change by between −0.02 and +0.18 Å.", "At a charge of +2 at least one starting structure didn't settle, or moved atoms too far out for this cell, and is left out. Where Ta has a partly filled d or f shell, its levels are less sure, since r²SCAN misplaces such a shell.", "These further numbers aren't settled. Another state at a charge of +2 isn't counted, since a rearrangement reached the far half of the cell. If it is counted, then by r²SCAN's own states, at +3, +2 and +1, without the trapped one, (+3/+2) lies 0.95 eV below the conduction-band bottom, and (+2/+1) lies 0.64 eV below the conduction-band bottom. With a calculated band mass of 2.4 free-electron masses, a hydrogen-like model would bind the electron at a charge of 0 by under 0.01 eV.", "The chemical potentials rest on energies at 0 K in r²SCAN, by our DFT code, of the elements, the host and any competing phases, each relaxed within its symmetry and searched for lower magnetic states in small cells. Those phases were picked from lists of known and predicted crystals by earlier calculations and learned potentials' estimates, so one may have been missed. Unmeasured cells that seem to be only the host with a little of the guest weren't counted.", "The potentials depend on a compound of which our lists have no measured structure. If it isn't really so stable, the defect would usually cost less."], "on HSE06": ["The defect's levels aren't settled, since at a charge of +2 a rearrangement reached the far half of the cell. Started from the same rearrangement, the perfect supercell gains nothing that matters in PBEsol, so the rearrangement is the defect's own, and reaches too far for this cell. The study goes on without counting those runs of the defect, so none of the numbers below is settled.", "Our DFT code then relaxed the perfect cell and five of the defect's structures in HSE06, on the same lattice. The perfect cell's atoms moved by up to 0.04 Å, which gained 0.07 eV, and the defect's structures were given the same moves beforehand. The valence-band top and the gap of 3.92 eV are HSE06's by our DFT code for the crystal's own cell, whose atoms were relaxed likewise, but on a k-mesh and with its symmetry kept. That widened the gap by 0.04 eV.", "At each structure's end our DFT code searched for a lower electronic state, with the net spin free. The atoms were held in that search, so it can miss a state that is lower only once they have moved. For the states that count it found none more than 0.03 eV lower.", "It isn't known whether the defect can turn negative.", "Counting from the valence-band top, the study from r²SCAN's energies, in HSE06's gap of 3.88 eV on r²SCAN's structure, has (+3/+1) at 3.08 eV; (+1/0) not settled.", "At a charge of +3, it has 6 O at 1.88 to 2.14 Å, where Pb had 3 O at 2.40 Å, and lies 0.8 Å off the site, and 3 O atoms have moved 0.8 Å towards the defect's site. At a charge of +2, with one unpaired electron and 84% of the atoms' spin on one Ti, it has 6 O at 1.88 to 2.17 Å, where Pb had 3 O at 2.40 Å, and lies 0.8 Å off the site, and 3 O atoms have moved 0.7 to 0.9 Å towards the defect's site. At a charge of +1, it has 4 O at 1.93 to 1.96 Å, where Pb had 3 O at 2.40 Å (of which 3 O are now 3.44 to 4.00 Å away), and lies 1.7 Å off the site.", "The defect's own relaxation in HSE06 gained 0.08 eV at +3, 0.37 eV at +2 and 0.13 eV at +1.", "Its luminescence isn't settled, since its levels aren't, so these numbers are only for information. The atoms then move, by 3.2 amu^½ Å in mass-weighted distance, and give 1.00 eV to phonons, so the emission peaks at 2.03 eV. Of that relaxation, 0.29 eV is the correction for the cell's size, mostly for the ions' polarisation beyond it. The motion and its forces are only those within the cell. By the forces that set off that motion, the phonons' mean energy is 75 meV, and so the Huang–Rhys factor is 13. That makes the band 0.64 eV wide at half its height in the cold, and 0.68 eV at 300 K. The two states' parabolas cross 1.0 eV up, which is the classical barrier to capture without light. Any error in HSE06's gap passes into these energies.", "At a charge of +2 at least one starting structure didn't settle, or moved atoms too far out for this cell, and is left out. Where Ta has a partly filled d or f shell, its levels are less sure, since its starting structures and spins come from semilocal functionals, and a hybrid too can misplace such a shell.", "These further numbers aren't settled. Another state at a charge of +2 isn't counted, since a rearrangement reached the far half of the cell before the hybrid's own relaxation. If it is counted, then by HSE06's own states, at +3, +2 and +1, (+3/+2) lies 1.00 eV below the conduction-band bottom, and (+2/+1) lies 0.65 eV below the conduction-band bottom."], "on DD-RSH-CAM": ["The defect's levels aren't settled, since at a charge of +2 a rearrangement reached the far half of the cell. Started from the same rearrangement, the perfect supercell gains nothing that matters in PBEsol, so the rearrangement is the defect's own, and reaches too far for this cell. The study goes on without counting those runs of the defect, so none of the numbers below is settled.", "Our DFT code then relaxed the perfect cell and five of the defect's structures in DD-RSH-CAM, on the same lattice. The perfect cell's atoms moved by up to 0.06 Å, which gained 0.17 eV, and the defect's structures were given the same moves beforehand. The valence-band top and the gap of 4.42 eV are DD-RSH-CAM's by our DFT code for the crystal's own cell, whose atoms were relaxed likewise, but on a k-mesh and with its symmetry kept. That widened the gap by 0.05 eV. DD-RSH-CAM's share of exact exchange falls from 100% at short range to 16% at long range, which is the inverse of the crystal's electronic permittivity, and is half way between at 0.3 Å. Where a band edge is made of d levels whose shell isn't full, DD-RSH-CAM's gap can be far too wide: by 1 to 3 eV in the monoxides from MnO to NiO (Liu et al., 2020, J. Phys.: Condens. Matter 32, 015502). In our tests it is 0.7 eV too wide in TiO₂, whose shell is empty, and in LiCoO₂, whose cobalt has no moment, it is 6.5 eV where HSE06 gives 4.2.", "At each structure's end our DFT code searched for a lower electronic state, with the net spin free. The atoms were held in that search, so it can miss a state that is lower only once they have moved. For the states that count it found none more than 0.03 eV lower.", "It isn't known whether the defect can turn negative.", "Counting from the valence-band top, the study from r²SCAN's energies, in HSE06's gap of 3.9 eV, has (+3/+1) at 3.08 eV; (+1/0) not settled. That puts (+3/+1) 0.80 eV below HSE06's conduction-band bottom.", "At a charge of +3, it has 6 O at 1.87 to 2.13 Å, where Pb had 3 O at 2.38 Å, and lies 0.7 Å off the site, and 3 O atoms have moved 0.8 to 0.9 Å towards the defect's site. At a charge of +2, with one unpaired electron and 86% of the atoms' spin on one Ti, it has 6 O at 1.87 to 2.16 Å, where Pb had 3 O at 2.38 Å, and lies 0.8 Å off the site, and 3 O atoms have moved 0.8 to 0.9 Å towards the defect's site. At a charge of +1, it has 4 O at 1.93 to 1.96 Å, where Pb had 3 O at 2.38 Å (of which 3 O are now 3.44 to 4.02 Å away), and lies 1.7 Å off the site.", "The defect's own relaxation in DD-RSH-CAM gained 0.23 eV at +3, 0.66 eV at +2 and 0.26 eV at +1.", "Its luminescence isn't settled, since its levels aren't, so these numbers are only for information. The atoms then move, by 4.7 amu^½ Å in mass-weighted distance, and give 1.13 eV to phonons, so the emission peaks at 1.91 eV. Of that relaxation, 0.29 eV is the correction for the cell's size, mostly for the ions' polarisation beyond it. The motion and its forces are only those within the cell. By the forces that set off that motion, the phonons' mean energy is 76 meV, and so the Huang–Rhys factor is 15. That makes the band 0.69 eV wide at half its height in the cold, and 0.73 eV at 300 K. The two states' parabolas cross 0.81 eV up, which is the classical barrier to capture without light. Any error in DD-RSH-CAM's gap passes into these energies.", "At a charge of +2 at least one starting structure didn't settle, or moved atoms too far out for this cell, and is left out. Where Ta has a partly filled d or f shell, its levels are less sure, since its starting structures and spins come from semilocal functionals, and a hybrid too can misplace such a shell.", "These further numbers aren't settled. Another state at a charge of +2 isn't counted, since a rearrangement reached the far half of the cell before the hybrid's own relaxation. If it is counted, then by DD-RSH-CAM's own states, at +3, +2 and +1, the uncounted state at a charge of +2 misses being stable by 0.01 eV."]}, "run_times": ["HSE06 single point, with a search for lower states, in our DFT code, 2 runs (60 atoms): 132 to 232 s each on 8 vCPUs (AMD EPYC).", "HSE06 relaxation, with a search for lower states, in our DFT code, 6 runs (60 atoms): 218 to 1,415 s each on 8 vCPUs (AMD EPYC, Intel Xeon).", "HSE06 band edges of the host in our DFT code (10 atoms): 26 s on 16 vCPUs (AMD EPYC).", "HSE06 relaxation of the host's own cell in our DFT code (10 atoms): 149 s on 8 vCPUs (Intel Xeon).", "HSE06 band edges of the host in our DFT code (10 atoms): 80 s on 8 vCPUs (Intel Xeon).", "DD-RSH-CAM single point, with a search for lower states, in our DFT code, 2 runs (60 atoms): 300 to 562 s each on 8 vCPUs (AMD EPYC, Intel Xeon).", "DD-RSH-CAM relaxation, with a search for lower states, in our DFT code, 7 runs (60 atoms): 348 to 3,477 s each on 8 vCPUs (AMD EPYC, Intel Xeon).", "DD-RSH-CAM band edges of the host in our DFT code (10 atoms): 46 s on 16 vCPUs (AMD EPYC).", "DD-RSH-CAM relaxation of the host's own cell in our DFT code (10 atoms): 126 s on 8 vCPUs (AMD EPYC).", "DD-RSH-CAM band edges of the host in our DFT code (10 atoms): 94 s on 8 vCPUs (AMD EPYC)."]}